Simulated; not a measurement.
{"series": "Core levels of the products of the adsorption of Si(OEt)4 on monoclinic HfO₂(001)", "what_changes": "how the surface is ended", "about": "These values are gathered from the members' own records, and the series may have further members that aren't given here. A pair of members is compared in the methods that have both. The methods disagree on it if two put it in opposite orders, each by more than any stated margin, and it's otherwise too close to tell if one is within that margin. Signs are counted likewise. A percentage is null where the mean size is within the margin. Agreement between methods doesn't show that they're right.", "quantities": [{"quantity": "Si 2p3/2 binding energy from the clean face's vacuum level, in eV", "methods_and_checks": ["Plane-wave PAW DFT in VASP 6.6.1, as the difference of total energies with and without a core hole, corrected on a surface for the hole's periodic images. Each functional takes the same structure, which r²SCAN+rVV10 in our DFT code relaxed, mostly from a learned potential's proposal. Each element's binding energies are tied to one measured line, so the functionals' agreement on their size shows little, and it's their changes between members that test them. The runs have a frozen core, and on our test molecules r²SCAN's 2p shifts of Al, Si, P and S were on average 6 to 7% larger than all-electron PySCF's, by up to 0.6 eV, and some metals' were off by as large a share or more. A small shift whose initial- and final-state parts nearly cancel can be off by a larger one. A member with unlike atoms of an element gives the sort that its note names. Unless the quantity names an element, that atom can be of another element from one member to the next, as the one that binds comes first. Outside metals each face has its own zero, its vacuum level, so a change of binding energy between faces includes that of their potentials, and spectra wouldn't show it as it stands. Members can differ in their site and coverage, and their own records have the known errors."], "members": [{"member": "bare monoclinic HfO₂(001)", "note": "2p3/2 of Si in C6H15O3Si, bonded to 3 O, and to O of the surface; its sort is unchecked against measurements", "r²SCAN": 108.86, "HSE06": 108.92, "PBEsol": 108.63}, {"member": "fluorinated monoclinic HfO₂(001), with 7.6 bridging F per nm²", "note": "2p3/2 of Si in C6H15O3Si, bonded to 3 O, and to O of the surface; its sort is unchecked against measurements", "r²SCAN": 108.4, "HSE06": 108.48, "PBEsol": 108.17}], "agreement": {"margin": 0.1, "all methods": {"on_each_member's_sign": {"agree": 2, "disagree": 0}, "on_each_pair's_order": {"agree": 1, "disagree": 0}}, "HSE06 against r²SCAN": {"on_each_member's_sign": {"agree": 2, "disagree": 0}, "on_each_pair's_order": {"agree": 1, "disagree": 0}, "mean_difference": 0.07, "mean_absolute_difference_as_percent_of_the_mean_size": 0.1, "mean_absolute_difference_in_changes_between_members_as_percent_of_their_mean_size": 4.3}, "PBEsol against r²SCAN": {"on_each_member's_sign": {"agree": 2, "disagree": 0}, "on_each_pair's_order": {"agree": 1, "disagree": 0}, "mean_difference": -0.23, "mean_absolute_difference_as_percent_of_the_mean_size": 0.2, "mean_absolute_difference_in_changes_between_members_as_percent_of_their_mean_size": 0.0}}}, {"quantity": "shift from free Si(OEt)4's Si bonded to 4 O, in eV", "methods_and_checks": ["Plane-wave PAW DFT in VASP 6.6.1, as the difference of total energies with and without a core hole, corrected on a surface for the hole's periodic images. Each functional takes the same structure, which r²SCAN+rVV10 in our DFT code relaxed, mostly from a learned potential's proposal. Each element's binding energies are tied to one measured line, so the functionals' agreement on their size shows little, and it's their changes between members that test them. The runs have a frozen core, and on our test molecules r²SCAN's 2p shifts of Al, Si, P and S were on average 6 to 7% larger than all-electron PySCF's, by up to 0.6 eV, and some metals' were off by as large a share or more. A small shift whose initial- and final-state parts nearly cancel can be off by a larger one. A member with unlike atoms of an element gives the sort that its note names. Unless the quantity names an element, that atom can be of another element from one member to the next, as the one that binds comes first. Outside metals each face has its own zero, its vacuum level, so a change of binding energy between faces includes that of their potentials, and spectra wouldn't show it as it stands. Members can differ in their site and coverage, and their own records have the known errors."], "members": [{"member": "bare monoclinic HfO₂(001)", "note": "2p3/2 of Si in C6H15O3Si, bonded to 3 O, and to O of the surface; counted from free Si(OEt)4's Si bonded to 4 O; its sort is unchecked against measurements", "r²SCAN": 1.35, "HSE06": 1.37, "PBEsol": 1.27}, {"member": "fluorinated monoclinic HfO₂(001), with 7.6 bridging F per nm²", "note": "2p3/2 of Si in C6H15O3Si, bonded to 3 O, and to O of the surface; counted from free Si(OEt)4's Si bonded to 4 O; its sort is unchecked against measurements", "r²SCAN": 0.9, "HSE06": 0.94, "PBEsol": 0.82}], "agreement": {"margin": 0.1, "all methods": {"on_each_member's_sign": {"agree": 2, "disagree": 0}, "on_each_pair's_order": {"agree": 1, "disagree": 0}}, "HSE06 against r²SCAN": {"on_each_member's_sign": {"agree": 2, "disagree": 0}, "on_each_pair's_order": {"agree": 1, "disagree": 0}, "mean_difference": 0.03, "mean_absolute_difference_as_percent_of_the_mean_size": 2.7, "mean_absolute_difference_in_changes_between_members_as_percent_of_their_mean_size": 4.4}, "PBEsol against r²SCAN": {"on_each_member's_sign": {"agree": 2, "disagree": 0}, "on_each_pair's_order": {"agree": 1, "disagree": 0}, "mean_difference": -0.08, "mean_absolute_difference_as_percent_of_the_mean_size": 7.1, "mean_absolute_difference_in_changes_between_members_as_percent_of_their_mean_size": 0.0}}}, {"quantity": "O 1s binding energy from the clean face's vacuum level, in eV", "methods_and_checks": ["Plane-wave PAW DFT in VASP 6.6.1, as the difference of total energies with and without a core hole, corrected on a surface for the hole's periodic images. Each functional takes the same structure, which r²SCAN+rVV10 in our DFT code relaxed, mostly from a learned potential's proposal. Each element's binding energies are tied to one measured line, so the functionals' agreement on their size shows little, and it's their changes between members that test them. The runs have a frozen core, and on our test molecules r²SCAN's 2p shifts of Al, Si, P and S were on average 6 to 7% larger than all-electron PySCF's, by up to 0.6 eV, and some metals' were off by as large a share or more. A small shift whose initial- and final-state parts nearly cancel can be off by a larger one. A member with unlike atoms of an element gives the sort that its note names. Unless the quantity names an element, that atom can be of another element from one member to the next, as the one that binds comes first. Outside metals each face has its own zero, its vacuum level, so a change of binding energy between faces includes that of their potentials, and spectra wouldn't show it as it stands. Members can differ in their site and coverage, and their own records have the known errors."], "members": [{"member": "bare monoclinic HfO₂(001)", "note": "1s of O in C2H5O, bonded to C, and to 2 Hf of the surface; its sort is unchecked against measurements", "r²SCAN": 537.09, "HSE06": 537.07, "PBEsol": 537.2}, {"member": "fluorinated monoclinic HfO₂(001), with 7.6 bridging F per nm²", "note": "1s of O in C2H5O, bonded to C, and to Hf of the surface; its sort is unchecked against measurements", "r²SCAN": 536.44, "HSE06": 536.41, "PBEsol": 536.55}], "agreement": {"margin": 0.1, "all methods": {"on_each_member's_sign": {"agree": 2, "disagree": 0}, "on_each_pair's_order": {"agree": 1, "disagree": 0}}, "HSE06 against r²SCAN": {"on_each_member's_sign": {"agree": 2, "disagree": 0}, "on_each_pair's_order": {"agree": 1, "disagree": 0}, "mean_difference": -0.025, "mean_absolute_difference_as_percent_of_the_mean_size": 0.0, "mean_absolute_difference_in_changes_between_members_as_percent_of_their_mean_size": 1.5}, "PBEsol against r²SCAN": {"on_each_member's_sign": {"agree": 2, "disagree": 0}, "on_each_pair's_order": {"agree": 1, "disagree": 0}, "mean_difference": 0.11, "mean_absolute_difference_as_percent_of_the_mean_size": 0.0, "mean_absolute_difference_in_changes_between_members_as_percent_of_their_mean_size": 0.0}}}, {"quantity": "shift from free Si(OEt)4's O bonded to C and Si, in eV", "methods_and_checks": ["Plane-wave PAW DFT in VASP 6.6.1, as the difference of total energies with and without a core hole, corrected on a surface for the hole's periodic images. Each functional takes the same structure, which r²SCAN+rVV10 in our DFT code relaxed, mostly from a learned potential's proposal. Each element's binding energies are tied to one measured line, so the functionals' agreement on their size shows little, and it's their changes between members that test them. The runs have a frozen core, and on our test molecules r²SCAN's 2p shifts of Al, Si, P and S were on average 6 to 7% larger than all-electron PySCF's, by up to 0.6 eV, and some metals' were off by as large a share or more. A small shift whose initial- and final-state parts nearly cancel can be off by a larger one. A member with unlike atoms of an element gives the sort that its note names. Unless the quantity names an element, that atom can be of another element from one member to the next, as the one that binds comes first. Outside metals each face has its own zero, its vacuum level, so a change of binding energy between faces includes that of their potentials, and spectra wouldn't show it as it stands. Members can differ in their site and coverage, and their own records have the known errors."], "members": [{"member": "bare monoclinic HfO₂(001)", "note": "1s of O in C2H5O, bonded to C, and to 2 Hf of the surface; counted from free Si(OEt)4's O bonded to C and Si; its sort is unchecked against measurements", "r²SCAN": -0.47, "HSE06": -0.47, "PBEsol": -0.47}, {"member": "fluorinated monoclinic HfO₂(001), with 7.6 bridging F per nm²", "note": "1s of O in C2H5O, bonded to C, and to Hf of the surface; counted from free Si(OEt)4's O bonded to C and Si; its sort is unchecked against measurements", "r²SCAN": -1.12, "HSE06": -1.13, "PBEsol": -1.11}], "agreement": {"margin": 0.1, "all methods": {"on_each_member's_sign": {"agree": 2, "disagree": 0}, "on_each_pair's_order": {"agree": 1, "disagree": 0}}, "HSE06 against r²SCAN": {"on_each_member's_sign": {"agree": 2, "disagree": 0}, "on_each_pair's_order": {"agree": 1, "disagree": 0}, "mean_difference": -0.005, "mean_absolute_difference_as_percent_of_the_mean_size": 0.6, "mean_absolute_difference_in_changes_between_members_as_percent_of_their_mean_size": 1.5}, "PBEsol against r²SCAN": {"on_each_member's_sign": {"agree": 2, "disagree": 0}, "on_each_pair's_order": {"agree": 1, "disagree": 0}, "mean_difference": 0.005, "mean_absolute_difference_as_percent_of_the_mean_size": 0.6, "mean_absolute_difference_in_changes_between_members_as_percent_of_their_mean_size": 1.5}}}, {"quantity": "C 1s binding energy from the clean face's vacuum level, in eV", "methods_and_checks": ["Plane-wave PAW DFT in VASP 6.6.1, as the difference of total energies with and without a core hole, corrected on a surface for the hole's periodic images. Each functional takes the same structure, which r²SCAN+rVV10 in our DFT code relaxed, mostly from a learned potential's proposal. Each element's binding energies are tied to one measured line, so the functionals' agreement on their size shows little, and it's their changes between members that test them. The runs have a frozen core, and on our test molecules r²SCAN's 2p shifts of Al, Si, P and S were on average 6 to 7% larger than all-electron PySCF's, by up to 0.6 eV, and some metals' were off by as large a share or more. A small shift whose initial- and final-state parts nearly cancel can be off by a larger one. A member with unlike atoms of an element gives the sort that its note names. Unless the quantity names an element, that atom can be of another element from one member to the next, as the one that binds comes first. Outside metals each face has its own zero, its vacuum level, so a change of binding energy between faces includes that of their potentials, and spectra wouldn't show it as it stands. Members can differ in their site and coverage, and their own records have the known errors."], "members": [{"member": "bare monoclinic HfO₂(001)", "note": "1s of C in C6H15O3Si, bonded to 2 H, O and C; the mean of 2 at 292.68 and 1 at 292.93 in r²SCAN; its sort is unchecked against measurements", "r²SCAN": 292.77, "HSE06": 292.83, "PBEsol": 292.68}, {"member": "fluorinated monoclinic HfO₂(001), with 7.6 bridging F per nm²", "note": "1s of C in C2H5O, bonded to 2 H, O and C; its sort is unchecked against measurements", "r²SCAN": 291.49, "HSE06": 291.53, "PBEsol": 291.46}], "agreement": {"margin": 0.1, "all methods": {"on_each_member's_sign": {"agree": 2, "disagree": 0}, "on_each_pair's_order": {"agree": 1, "disagree": 0}}, "HSE06 against r²SCAN": {"on_each_member's_sign": {"agree": 2, "disagree": 0}, "on_each_pair's_order": {"agree": 1, "disagree": 0}, "mean_difference": 0.05, "mean_absolute_difference_as_percent_of_the_mean_size": 0.0, "mean_absolute_difference_in_changes_between_members_as_percent_of_their_mean_size": 1.6}, "PBEsol against r²SCAN": {"on_each_member's_sign": {"agree": 2, "disagree": 0}, "on_each_pair's_order": {"agree": 1, "disagree": 0}, "mean_difference": -0.06, "mean_absolute_difference_as_percent_of_the_mean_size": 0.0, "mean_absolute_difference_in_changes_between_members_as_percent_of_their_mean_size": 4.7}}}, {"quantity": "shift from free Si(OEt)4's C bonded to 2 H, O and C, in eV", "methods_and_checks": ["Plane-wave PAW DFT in VASP 6.6.1, as the difference of total energies with and without a core hole, corrected on a surface for the hole's periodic images. Each functional takes the same structure, which r²SCAN+rVV10 in our DFT code relaxed, mostly from a learned potential's proposal. Each element's binding energies are tied to one measured line, so the functionals' agreement on their size shows little, and it's their changes between members that test them. The runs have a frozen core, and on our test molecules r²SCAN's 2p shifts of Al, Si, P and S were on average 6 to 7% larger than all-electron PySCF's, by up to 0.6 eV, and some metals' were off by as large a share or more. A small shift whose initial- and final-state parts nearly cancel can be off by a larger one. A member with unlike atoms of an element gives the sort that its note names. Unless the quantity names an element, that atom can be of another element from one member to the next, as the one that binds comes first. Outside metals each face has its own zero, its vacuum level, so a change of binding energy between faces includes that of their potentials, and spectra wouldn't show it as it stands. Members can differ in their site and coverage, and their own records have the known errors."], "members": [{"member": "bare monoclinic HfO₂(001)", "note": "1s of C in C6H15O3Si, bonded to 2 H, O and C; the mean of 2 at 0.69 and 1 at 0.93 in r²SCAN; counted from free Si(OEt)4's C bonded to 2 H, O and C; its sort is unchecked against measurements", "r²SCAN": 0.77, "HSE06": 0.79, "PBEsol": 0.69}, {"member": "fluorinated monoclinic HfO₂(001), with 7.6 bridging F per nm²", "note": "1s of C in C2H5O, bonded to 2 H, O and C; counted from free Si(OEt)4's C bonded to 2 H, O and C; its sort is unchecked against measurements", "r²SCAN": -0.51, "HSE06": -0.51, "PBEsol": -0.53}], "agreement": {"margin": 0.1, "all methods": {"on_each_member's_sign": {"agree": 2, "disagree": 0}, "on_each_pair's_order": {"agree": 1, "disagree": 0}}, "HSE06 against r²SCAN": {"on_each_member's_sign": {"agree": 2, "disagree": 0}, "on_each_pair's_order": {"agree": 1, "disagree": 0}, "mean_difference": 0.01, "mean_absolute_difference_as_percent_of_the_mean_size": 1.6, "mean_absolute_difference_in_changes_between_members_as_percent_of_their_mean_size": 1.6}, "PBEsol against r²SCAN": {"on_each_member's_sign": {"agree": 2, "disagree": 0}, "on_each_pair's_order": {"agree": 1, "disagree": 0}, "mean_difference": -0.05, "mean_absolute_difference_as_percent_of_the_mean_size": 7.8, "mean_absolute_difference_in_changes_between_members_as_percent_of_their_mean_size": 4.7}}}, {"quantity": "shift from free Si(OEt)4's C bonded to 3 H and C, in eV", "methods_and_checks": ["Plane-wave PAW DFT in VASP 6.6.1, as the difference of total energies with and without a core hole, corrected on a surface for the hole's periodic images. Each functional takes the same structure, which r²SCAN+rVV10 in our DFT code relaxed, mostly from a learned potential's proposal. Each element's binding energies are tied to one measured line, so the functionals' agreement on their size shows little, and it's their changes between members that test them. The runs have a frozen core, and on our test molecules r²SCAN's 2p shifts of Al, Si, P and S were on average 6 to 7% larger than all-electron PySCF's, by up to 0.6 eV, and some metals' were off by as large a share or more. A small shift whose initial- and final-state parts nearly cancel can be off by a larger one. A member with unlike atoms of an element gives the sort that its note names. Unless the quantity names an element, that atom can be of another element from one member to the next, as the one that binds comes first. Outside metals each face has its own zero, its vacuum level, so a change of binding energy between faces includes that of their potentials, and spectra wouldn't show it as it stands. Members can differ in their site and coverage, and their own records have the known errors."], "members": [{"member": "bare monoclinic HfO₂(001)", "note": "1s of C in C2H5O, bonded to 3 H and C; counted from free Si(OEt)4's C bonded to 3 H and C; its sort is unchecked against measurements", "r²SCAN": 0.1, "HSE06": 0.1, "PBEsol": 0.07}, {"member": "fluorinated monoclinic HfO₂(001), with 7.6 bridging F per nm²", "note": "1s of C in C2H5O, bonded to 3 H and C; counted from free Si(OEt)4's C bonded to 3 H and C; its sort is unchecked against measurements", "r²SCAN": -0.25, "HSE06": -0.25, "PBEsol": -0.28}], "agreement": {"margin": 0.1, "all methods": {"on_each_member's_sign": {"agree": 1, "disagree": 0, "too_close_to_tell": 1}, "on_each_pair's_order": {"agree": 1, "disagree": 0}}, "HSE06 against r²SCAN": {"on_each_member's_sign": {"agree": 1, "disagree": 0, "too_close_to_tell": 1}, "on_each_pair's_order": {"agree": 1, "disagree": 0}, "mean_difference": 0.0, "mean_absolute_difference_as_percent_of_the_mean_size": 0.0, "mean_absolute_difference_in_changes_between_members_as_percent_of_their_mean_size": 0.0}, "PBEsol against r²SCAN": {"on_each_member's_sign": {"agree": 1, "disagree": 0, "too_close_to_tell": 1}, "on_each_pair's_order": {"agree": 1, "disagree": 0}, "mean_difference": -0.03, "mean_absolute_difference_as_percent_of_the_mean_size": 17.1, "mean_absolute_difference_in_changes_between_members_as_percent_of_their_mean_size": 0.0}}}, {"quantity": "shift from the substrate's own line, of a surface atom that the species has changed, in eV", "methods_and_checks": ["Plane-wave PAW DFT in VASP 6.6.1, as the difference of total energies with and without a core hole, corrected on a surface for the hole's periodic images. Each functional takes the same structure, which r²SCAN+rVV10 in our DFT code relaxed, mostly from a learned potential's proposal. Each element's binding energies are tied to one measured line, so the functionals' agreement on their size shows little, and it's their changes between members that test them. The runs have a frozen core, and on our test molecules r²SCAN's 2p shifts of Al, Si, P and S were on average 6 to 7% larger than all-electron PySCF's, by up to 0.6 eV, and some metals' were off by as large a share or more. A small shift whose initial- and final-state parts nearly cancel can be off by a larger one. A member with unlike atoms of an element gives the sort that its note names. Unless the quantity names an element, that atom can be of another element from one member to the next, as the one that binds comes first. Outside metals each face has its own zero, its vacuum level, so a change of binding energy between faces includes that of their potentials, and spectra wouldn't show it as it stands. Members can differ in their site and coverage, and their own records have the known errors."], "members": [{"member": "bare monoclinic HfO₂(001)", "note": "4f7/2 of surface Hf bonded to 5 O, and to 2 O of the species; its sort is unchecked against measurements", "r²SCAN": 0.2, "HSE06": 0.24, "PBEsol": 0.19}, {"member": "fluorinated monoclinic HfO₂(001), with 7.6 bridging F per nm²", "note": "4f7/2 of surface Hf bonded to 4 O and 2 F, and to O of the species; its sort is unchecked against measurements", "r²SCAN": 0.21, "HSE06": 0.23, "PBEsol": 0.2}], "agreement": {"margin": 0.1, "all methods": {"on_each_member's_sign": {"agree": 2, "disagree": 0}, "on_each_pair's_order": {"agree": 0, "disagree": 0, "too_close_to_tell": 1}}, "HSE06 against r²SCAN": {"on_each_member's_sign": {"agree": 2, "disagree": 0}, "on_each_pair's_order": {"agree": 0, "disagree": 0, "too_close_to_tell": 1}, "mean_difference": 0.03, "mean_absolute_difference_as_percent_of_the_mean_size": 14.6, "mean_absolute_difference_in_changes_between_members_as_percent_of_their_mean_size": null}, "PBEsol against r²SCAN": {"on_each_member's_sign": {"agree": 2, "disagree": 0}, "on_each_pair's_order": {"agree": 0, "disagree": 0, "too_close_to_tell": 1}, "mean_difference": -0.01, "mean_absolute_difference_as_percent_of_the_mean_size": 4.9, "mean_absolute_difference_in_changes_between_members_as_percent_of_their_mean_size": null}}}]}